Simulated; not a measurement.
{"formula": "La4Rh7Bi6", "space_group": "Im-3m", "property": "Bader charges", "method": {"name": "r²SCAN, with Bader's analysis of the density", "program": "our DFT code", "known_error": "In our tests on over 100 crystals, our DFT code's and VASP's mean charges of an element differed by 0.01 e in the median, and by about 0.3 e at most, in perchlorates, where our DFT code's match a calculation with all the electrons."}, "notes": ["Sites are numbered by element in the order of the structure's list, and are given only where an element's atoms differ by 0.05 e or more.", "A Bader charge is not an oxidation state: in a salt it's usually smaller, and in an alloy it also counts how the atoms share the space.", "Our own script averages the atoms' charges, and gives any maximum of the density on a bond between two like atoms of a non-metal or metalloid to those atoms.", "Electrons between the atoms, as in an electride, count as an atom's unless the density has a maximum there.", "The values leave out spin–orbit coupling."], "structure": {"cell": {"a": 9.157}, "sites": [["La", "8c", 0.25, 0.25, 0.25], ["Rh", "2a", 0, 0, 0], ["Rh", "12d", 0.25, 0, 0.5], ["Bi", "12e", 0.3199, 0, 0]], "relaxed_in": "r²SCAN", "starting_structure": "a calculated one from the Alexandria database"}, "values": {"mean_charges_e": {"La": 1.52, "Rh": -0.67, "Bi": -0.23}, "charges_of_unlike_sites_e": {"Rh1": -0.57, "Rh2": -0.69}, "mean_basin_volumes_Å3": {"La": 21.1, "Rh": 21.0, "Bi": 25.5}}, "ground_state": {"method": "r²SCAN", "program": "our DFT code", "energy_above_hull_meV_per_atom": 16, "magnetic_order": "none"}, "run_times": {"this_property": ["Our DFT code, r²SCAN single point with Bader charges (17 atoms, 7×7×7 k-mesh): 38 s on 4 vCPUs (Intel Xeon)."]}}